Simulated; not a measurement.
{"formula": "RbReO4", "space_group": "I4_1/a", "property": "surface energy and band edges", "of": {"face": "(1 1 2)", "termination": "O, with O at 0.83 Å and O at 1.07 Å beneath it as cut"}, "method": {"name": "r²SCAN on a slab, with HSE06 for the band edges that are marked so", "program": "dft", "known_error": "In our tests on ten faces, ionisation energies were on average 0.4 eV off in HSE06 and 0.8 in r²SCAN, and up to 1.1 and 1.7 too low (MgO), and seven faces' affinities 0.3 and 0.4 eV off on average, and up to 0.9 and 1.2; the surface energy is untested."}, "notes": ["The band edges are the crystal's own, and leave out the face's states in the gap.", "The cut parts a slightly buckled plane of atoms, and a face that ends in the whole plane can have very different values.", "The cut breaks 12.5 Rb–O (2.91 to 2.99 Å) bonds per nm², for the two new faces together.", "The slab is bare and stoichiometric. A learned potential (PET-OMat) chose its cut and starting positions, from which r²SCAN relaxed it, with its middle held. A reconstruction may have been missed.", "The values leave out spin–orbit coupling.", "The remaining notes are on the crystal's structure and ground state.", "The gap in r²SCAN is typically 20 to 30% too narrow, by our tests."], "values": {"surface_energy_J_per_m2": 0.2, "ionisation_energy_eV": 7.96, "electron_affinity_eV": 3.23, "ionisation_energy_hse06_eV": 8.74, "electron_affinity_hse06_eV": 2.93, "gap_at_face_eV": 4.57, "filled_surface_states_above_valence_top_eV": 0.17, "tensile_surface_stress_averaged_over_directions_N_per_m": 0.1, "outer_atoms_move_out_from_slab_middle_A": {"O": -0.04}}, "structure": {"origin_choice": 2, "cell": {"a": 5.89, "c": 12.98}, "sites": [["Rb", "4a", 0, 0.25, 0.125], ["Re", "4b", 0, 0.25, 0.625], ["O", "16f", 0.1181, 0.0399, 0.7012]], "relaxed_in": "r²SCAN", "starting_structure": "a calculated one from the Materials Project", "slab": {"atoms": 60, "thickness_A": 17.5, "surface_cell": {"a": 7.71, "b": 8.33, "gamma": 90.0}}}, "ground_state": {"method": "r²SCAN", "program": "dft", "energy_above_hull_meV_per_atom": 0, "magnetic_order": "none"}, "run_times": {"this_property": ["The learned potential PET-OMat, first guess at the structure, which DFT may not use (12 atoms): 8 s on 4 vCPUs (AMD EPYC).", "The learned potential PET-OMat, screening and relaxations of candidate slabs, 3 runs (at most 128 atoms): from 1.7 min (1 face) to 13 min (15 faces) on 16 vCPUs (AMD EPYC), summing to 16 min.", "r²SCAN relaxation in a fixed cell, 8 runs (cell with vacuum): from 13 s (24 atoms, 9 k-points, 6 steps) to 42 s (36 atoms, 9 k-points, 6 steps) on 16 vCPUs (Intel Xeon), summing to 3.6 min.", "r²SCAN single point, 8 runs: from 9 s (12 atoms, 4×4×4 k-mesh) to 39 s (36 atoms, 4 k-points, cell with vacuum) on 4 vCPUs (Intel Xeon), summing to 3.1 min.", "r²SCAN single point, 7 runs (cell with vacuum): from 7 s (24 atoms, 12 k-points) to 33 s (36 atoms, 12 k-points) on 16 vCPUs, summing to 2.7 min.", "r²SCAN single point with band energies, 4 runs (cell with vacuum): from 25 s (36 atoms, 12 k-points, bands at 29 k-points) to 46 s (36 atoms, 16 k-points, bands at 38 k-points) on 16 vCPUs, summing to 2.6 min.", "r²SCAN single point with band energies (12 atoms, 32 k-points, bands at 1 k-point): 8 s on 4 vCPUs (Intel Xeon).", "HSE06 single point, 5 runs: from 13 s (12 atoms, 32 k-points) to 74 s (36 atoms, 4 k-points, cell with vacuum) on 16 vCPUs (Intel Xeon), summing to 3.1 min.", "Together these used 7.7 vCPU-hours.", "These runs were for 4 cuts of its faces together."]}}